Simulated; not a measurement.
{"formula": "V2O5", "space_group": "Cc", "property": "second-order optical susceptibility", "method": {"name": "r²SCAN perturbation theory to third order, for the electrons at low frequency with the ions held", "program": "The DFT code, with our own scripts for the figures over directions", "known_error": "In our tests on 17 crystals with gaps over 1.5 eV in r²SCAN, a main entry was typically 15% from the one measured with infrared light and at worst 3 times it, in NaNO₂, and small entries were far rougher."}, "notes": ["The response has local fields but no excitons, and keeps r²SCAN's own gap, which is about 1.9 eV on its k-mesh, though a mesh can miss the band edges.", "d is half of χ⁽²⁾, in Voigt's notation with x along a, y along b and z normal to both. Symmetry, and Kleinman's at low frequency, gives the entries that aren't listed, and all change sign in the inverted crystal.", "A powder's d is Kurtz and Perry's root mean square over orientations, which ignores phase matching. The largest d is a size, without its sign.", "The remaining notes are on the crystal's structure and ground state.", "The gap in r²SCAN is typically 20 to 30% too narrow, by our tests."], "caution": "The crystal's structure or ground state is in some doubt; see the notes after the results.", "values": {"powder_d_pm_per_V": 15.1, "largest_d_with_pump_and_harmonic_polarised_alike_pm_per_V": 25.7, "light_polarised_for_that_d": "at θ = 84° from z and φ = 0° from x", "d_pm_per_V": {"d11": 25.1, "d33": 18.8, "d13": -6.27, "d12": 4.74, "d32": 3.89, "d31": 3.84}, "refractive_indices_for_light_polarised": {"at θ = 32° from z and φ = 0° from x": 2.071, "along b": 2.241, "at θ = 58° from z and φ = 180° from x": 2.507}, "miller_ratio_pm_per_V": 0.204}, "measured": ["Measured on V2O5 (Pmmn): refractive index 2.42."], "structure": {"cell": {"a": 7.603, "b": 7.31, "c": 7.568, "beta": 116.41}, "sites": [["V", "4a", 0, 0.1266, 0], ["V", "4a", 0.2024, 0.2708, 0.7061], ["O", "4a", 0.1191, 0.2632, 0.9038], ["O", "4a", 0.1623, -0.0197, 0.1732], ["O", "4a", 0.3306, 0.5039, 0.3222], ["O", "4a", 0.3906, 0.245, 0.6119], ["O", "4a", 0.5167, 0.1575, 0.0203]], "relaxed_in": "r²SCAN", "starting_structure": "a calculated one from the Open Quantum Materials Database"}, "ground_state": {"method": "r²SCAN", "program": "dft", "energy_above_hull_meV_per_atom": 15, "magnetic_order": "none"}, "notes_on_the_results": {"notes": ["Miller's ratio is the powder's d over the cube of the mean linear susceptibility. The run bounds its own numerical error at 0.01 pm/V in an entry of d.", "The remaining notes are on the crystal's structure and ground state.", "The crystal lies 15 meV per atom above another structure of this formula, one from our own calculations in space group P4/n."]}, "run_times": {"this_property": ["r²SCAN DFPT Raman tensors and χ⁽²⁾ with their ground state (14 atoms, 75 k-points, further k-points of its own for the field's response): 49 s on 16 vCPUs (AMD EPYC)."]}}